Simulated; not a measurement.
{"formula": "C12H20Si2", "space_group": "C222_1", "property": "orbital make-up of the electronic states", "method": {"name": "r²SCAN+rVV10, with Löwdin's projections of the states", "program": "our DFT code", "known_error": "In our tests on 61 crystals, our DFT code and VASP agreed within 0.05 eV on a centre and 1 point on a share nine times in ten, but another choice of orbitals often changes a share by 10 to 60% of itself, and typically moves a centre by 0.1 eV, or by 0.3 for an early metal's d and 0.7 for a metal's p."}, "notes": ["Our DFT code projects the states on free atoms' orbitals, made orthogonal by Löwdin's method, and our own script averages over energy, so counts and shares are approximate.", "A shell's centre is the mean energy of the middle 80% of its filled states, over all its element's atoms, and its marks are the means around their 10% and 90% points. Its count includes its share of the bonds, so a formally empty shell has one too.", "Energies are from the valence-band top, and states are counted down to −12 eV, or −17 for Si 3p and C 2p. A shell may have gaps between its marks, so its centre is a mean and needn't be a level. Weight in a distant band can pull a mark far out, and the centre too.", "The shares of the highest filled and the lowest empty state are means over any states that are degenerate with them. Those within 0.3 eV can differ, since a flatter band nearby can outweigh that state.", "The remaining notes are on the crystal's structure and ground state.", "In a crystal of molecules, the gap in r²SCAN+rVV10 was typically 35 to 45% narrower than by G₀W₀ in our tests."], "caution": "Some of these results are doubtful; see the notes after them.", "values": {"filled_shells": {"Si 3p": {"electrons_per_atom": 2.1, "centre_eV": -3.1, "lower_mark_eV": null, "upper_mark_eV": -0.1}, "C 2p": {"electrons_per_atom": 3.4, "centre_eV": -4.08, "lower_mark_eV": -8.7, "upper_mark_eV": -0.5}, "H 1s": {"electrons_per_atom": 0.7, "centre_eV": -5.12, "lower_mark_eV": -11.0, "upper_mark_eV": -2.2}}, "shares_within_0.3_eV_of_the_valence_band_top_percent": {"C 2p": 71, "Si 3p": 18, "H 1s": 8, "the rest": 3}, "shares_within_0.3_eV_of_the_conduction_band_bottom_percent": {"H 1s": 25, "Si 3p": 19, "C 2p": 18, "the rest": 37}, "shares_of_the_highest_filled_state_percent": {"C 2p": 78, "Si 3p": 13, "H 1s": 6, "the rest": 2}, "shares_of_the_lowest_empty_state_percent": {"H 1s": 45, "C 2p": 13, "Si 3p": 2, "the rest": 41}}, "structure": {"cell": {"a": 9.882, "b": 10.359, "c": 12.468}, "sites": [["Si", "8c", 0.028, 0.2048, 0.1582], ["C", "8c", 0.0299, 0.2671, 0.8075], ["C", "8c", 0.0787, 0.3723, 0.1166], ["C", "8c", 0.0994, 0.1472, 0.832], ["C", "8c", 0.1189, 0.1482, 0.4241], ["C", "8c", 0.1419, 0.0394, 0.848], ["C", "8c", 0.1796, 0.0933, 0.1337], ["H", "8c", -0.0073, 0.438, 0.1257], ["H", "8c", 0.0526, 0.2802, 0.6347], ["H", "8c", 0.0961, 0.3511, 0.8169], ["H", "8c", 0.0893, 0.1306, 0.5072], ["H", "8c", 0.1114, 0.3759, 0.0328], ["H", "8c", 0.1605, 0.0582, 0.3926], ["H", "8c", 0.1619, 0.4081, 0.1663], ["H", "8c", 0.1986, 0.2214, 0.4226], ["H", "8c", 0.2143, 0.1082, 0.0511], ["H", "8c", 0.2618, 0.1227, 0.1874]], "relaxed_in": "r²SCAN+rVV10", "starting_structure": "a measured one from the Crystallography Open Database"}, "ground_state": {"method": "r²SCAN+rVV10", "program": "our DFT code", "energy_above_hull_meV_per_atom": 202, "magnetic_order": "none"}, "notes_on_the_results": {"notes": ["Part of Si 3p lies far down, among the s bands, which pull its lower mark down to −11.2 eV, so that isn't given as a value.", "The rest of the states lies in shells that aren't named, such as most elements' outer s, or in no orbital, as between the atoms. At the lowest empty state it is so large that the named shells are a poor description.", "The remaining notes are on the crystal's structure and ground state.", "Its volume ends 8% smaller than in the measured structure from which it began. The calculation leaves out thermal and zero-point expansion."]}, "run_times": {"this_property": ["Our DFT code, r²SCAN+rVV10 single point with density of states (68 atoms, 48 k-points, 320-point k-mesh for the density of states): 2.1 min on 16 vCPUs (AMD EPYC)."]}}